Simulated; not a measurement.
{"formula": "BaPtAgSb2", "space_group": "P4/nmm", "property": "Bader charges", "method": {"name": "r²SCAN+rVV10, with Bader's analysis of the density", "program": "our DFT code", "known_error": "In our tests on over 100 crystals, our DFT code's and VASP's mean charges of an element differed by 0.01 e in the median, and by about 0.3 e at most, in perchlorates, where our DFT code's match a calculation with all the electrons."}, "notes": ["Sites are numbered by element in the order of the structure's list, and are given only where an element's atoms differ by 0.05 e or more.", "A Bader charge is not an oxidation state: in a salt it's usually smaller, and in an alloy it also counts how the atoms share the space.", "Our own script averages the atoms' charges, and gives any maximum of the density on a bond between two like atoms of a non-metal or metalloid to those atoms.", "Electrons between the atoms, as in an electride, count as an atom's unless the density has a maximum there.", "The values leave out spin–orbit coupling."], "structure": {"origin_choice": 2, "cell": {"a": 4.799, "c": 10.951}, "sites": [["Ba", "2c", 0.25, 0.25, 0.2528], ["Pt", "2c", 0.25, 0.25, 0.6127], ["Ag", "2a", 0.75, 0.25, 0], ["Sb", "2b", 0.75, 0.25, 0.5], ["Sb", "2c", 0.25, 0.25, 0.8568]], "relaxed_in": "r²SCAN+rVV10", "starting_structure": "a calculated one from the Open Quantum Materials Database"}, "values": {"mean_charges_e": {"Ba": 1.31, "Pt": -1.09, "Ag": -0.18, "Sb": -0.02}, "charges_of_unlike_sites_e": {"Sb1": 0.34, "Sb2": -0.38}, "mean_basin_volumes_Å3": {"Ba": 26.1, "Pt": 25.4, "Ag": 22.4, "Sb": 26.1}}, "ground_state": {"method": "r²SCAN+rVV10", "program": "our DFT code", "energy_above_hull_meV_per_atom": 0, "magnetic_order": "none"}, "notes_on_the_results": {"notes": ["The remaining notes are on the crystal's structure and ground state.", "The crystal's relaxation began in space group P2_1/m with 10 atoms in the primitive cell, and ended within 0.03 Å of the higher symmetry of space group P4/nmm."]}, "run_times": {"this_property": ["Our DFT code, r²SCAN+rVV10 single point with Bader charges (10 atoms, 360 k-points): 19 s on 16 vCPUs (AMD EPYC)."]}}